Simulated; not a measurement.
{"formula": "Rb2CuAuH6", "space_group": "I4/mmm", "property": "relaxed structure and formation energy", "method": {"name": "r²SCAN", "program": "dft", "known_error": "On compounds other than oxides and halides in our tests, it missed measured formation enthalpies by 0.06 eV per atom and volumes by 1.6% on average. Its competing phases and elements may have used any of our builds. Put on one zero, their energies agreed within 0.13 meV per atom in nine of ten, but about one magnetic run in fifty ended in another state."}, "notes": ["The values with spin–orbit coupling rest on a further run, with no atom moved. All the others leave it out.", "The hull is built from a list of measured and predicted phases of these elements, in the same method. Most of those were relaxed by a learned potential and then loosely by DFT, which in a few left the potential's cell as it was.", "In our tests the cohesive energies of 22 transition metals missed by 0.4 eV per atom on average, and a compound carries its elements' errors in proportion.", "The formation energy leaves out zero-point energy, which matters with so much hydrogen.", "A label such as H1 counts that element's sites, in the structure's order.", "The formation energy is relative to bcc Rb, fcc Cu, fcc Au and H₂ molecules.", "Our list of phases has no other structure of this formula, so none was compared.", "The gap in r²SCAN is typically 20 to 30% too narrow, by our tests."], "values": {"formation_energy_eV_per_atom": -0.156, "energy_above_hull_meV_per_atom": 46, "cohesive_energy_eV_per_atom": 2.44, "band_gap_eV": 1.77, "gap_is_direct": false, "least_direct_gap_eV": 1.79, "density_g_per_cm3": 4.82, "volume_Å3_per_atom": 15.07, "magnetic_order": "none", "formation_energy_with_spin_orbit_eV_per_atom": -0.165, "band_gap_with_spin_orbit_eV": 1.8, "least_direct_gap_with_spin_orbit_eV": 1.82, "dimensions_of_bonding": 3, "is_polar": false, "nearest_neighbours_Å": {"Cu–H": 1.54, "Au–H": 1.66, "Rb–H": 2.97}, "neighbours": {"Rb": "12 H (4 at 2.97 and 8 at 3.08 Å)", "Cu": "6 H (2 at 1.54 and 4 at 2.40 Å)", "Au": "4 H at 1.66 Å [AuH₄ square]", "H1": "1 Cu at 1.54 Å and 4 Rb at 2.97 Å", "H2": "1 Au at 1.66 Å, 1 Cu at 2.40 Å and 4 Rb at 3.08 Å"}, "shortest_distances_of_other_pairs_Å": {"Rb–Cu": 3.67, "Rb–Au": 3.67}, "lowest_mixture_of_other_formulas": [{"formula": "RbAuH2", "space_group": "I4/mcm", "share_of_atoms": 0.4, "formation_energy_eV_per_atom": -0.31, "structure_is_from": "our own calculations"}, {"formula": "RbCuH2", "space_group": "Fddd", "share_of_atoms": 0.4, "formation_energy_eV_per_atom": -0.194, "structure_is_by_analogy": true}, {"formula": "H2", "share_of_atoms": 0.2}], "energy_above_that_mixture_meV_per_atom": 46}, "structure": {"cell": {"a": 5.747, "c": 9.126}, "sites": [["Rb", "4d", 0, 0.5, 0.25], ["Cu", "2a", 0, 0, 0], ["Au", "2b", 0, 0, 0.5], ["H", "4e", 0, 0, 0.1691], ["H", "8h", 0.2959, 0.2959, 0]], "relaxed_in": "r²SCAN", "before_relaxation": {"source": "a calculated one, made by putting other elements into a structure from the Materials Project or the Crystallography Open Database and relaxing it with the learned potential PET-OMat", "space_group": "I4/mmm", "cell": {"a": 5.902, "c": 9.053}, "sites": [["Rb", "4d", 0, 0.5, 0.25], ["Cu", "2a", 0, 0, 0], ["Au", "2b", 0, 0, 0.5], ["H", "4e", 0, 0, 0.1719], ["H", "8h", 0.3003, 0.3003, 0]]}}, "notes_on_the_results": {"notes": ["DFT reaches this structure both by itself and after a learned potential has taken the relaxation's first steps. No distortion of lower symmetry was looked for, except any that an order of spins or orbitals brings, so the crystal may be unstable against one.", "Through its 6 H, Cu shares corners with 4 Au. Through its 4 H, Au shares corners with 4 Cu. That count leaves out Rb.", "No moments survive from a start with parallel spins.", "The band gap is indirect, from a point near k = (0.43, 0, 0.04) to the zone-boundary point k = (0.5, 0, 0.5). The least direct gap lies at a point near k = (0.47, 0, 0.01). Here k is in the reciprocal axes of the conventional cell."]}, "run_times": {"relaxation_and_ground_state": ["The learned potential PET-MAD, first guess at the structure, which DFT may not use (10 atoms): 18 s on 4 vCPUs (AMD EPYC).", "r²SCAN single point, 4 runs (10 atoms): from 5 s (75 k-points) to 7 s (245 k-points) on 4 vCPUs, summing to 24 s.", "r²SCAN relaxation, 2 runs (10 atoms, 75 k-points): 7 s (5 steps) and 9 s (7 steps) on 4 vCPUs (AMD EPYC).", "r²SCAN single point with band energies, 3 runs (10 atoms, 75 k-points): from 6 s (bands at 18 k-points) to 9 s (bands at 60 k-points) on 4 vCPUs, summing to 23 s.", "r²SCAN+SOC single point with band energies (10 atoms, 75 k-points, bands at 12 k-points): 10 s on 4 vCPUs (Intel Xeon).", "Together these used 6.1 vCPU-minutes."]}}